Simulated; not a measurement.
{"subject": "Diffusion of one Pd adatom on bare InAs(110)", "series": ["Adatoms on bare InAs(110), in which the adatom changes", "Pd adatoms on bare faces of compounds and semiconductors, in which the substrate changes"], "substrate": "The cell has In₃₀As₃₀ and one adatom, in 12.90 × 12.16 Å at 90°, and is 24.6 Å high. The slab was cut from the bulk crystal, with 5 atomic layers and a bare, relaxed back. The lowest 2 are held. Its lattice constants are r²SCAN+rVV10's. The clean slab was relaxed in each semilocal method, also from one random shake, which found nothing lower by over 0.02 eV.", "method": {"r²SCAN+rVV10": "Plane-wave PAW in the DFT code, with a cutoff of 450 eV (the middle of a smooth one), 2 × 2 k-points shifted off Γ, Gaussian smearing of 0.01 eV extrapolated to zero, and a dipole correction. Spin is collinear, with a free moment. Each site and saddle is converged to 0.03 eV/Å on DFT's own forces, and each saddle's DFT curvature along its path is negative or nearly zero, unless a doubt says otherwise. Forces had an SCF tolerance of 1e-6 eV an atom, which is looser than the default. Each energy had the default, and the program's search for lower electronic states.", "rev-vdW-DF2": "Converged in the same way in the same cell, with a cutoff of 420 eV. Its points began at r²SCAN+rVV10's, and it had no search of its own for other sites or paths.", "PBEsol": "Converged in the same way in the same cell, with a cutoff of 420 eV. Its points began at r²SCAN+rVV10's, and it had no search of its own for other sites or paths.", "HSE06+D3(BJ)": "Single points on r²SCAN+rVV10's structures, at 420 eV, with the search for lower electronic states. D3 has its published weights, under which its coefficients can jump along a path, so the barriers are HSE06's without it. Only each route's highest saddle was repeated.", "search": "The learned potential PET-MAD-S v1.6.0, corrected to this case's 26 r²SCAN+rVV10 points, proposed the structures. From 16 unlike places it found 2 sites and traced 4 paths between sites. Exchange with the surface's atoms isn't covered. Every energy here is DFT's, but which sites a saddle joins, and the stability of each point in other directions, rest on that corrected potential. Further rounds let routes stop at minima beneath the surface that lie above the lowest site, but DFT converged no lower route, so the sites and routes are the earlier rounds'.", "left_out": "The energies have no zero-point or thermal part, and no spin–orbit coupling. The cell is neutral, and the surface has no defects but those named."}, "known_errors": ["Against 87 measured barriers on flat faces, mostly of metals, r²SCAN+rVV10's median error is 26% (0.08 eV), more often too high than too low, which misses our mark of 20%. Between cases that share an adatom or a substrate and differ by over 0.1 eV, it has the right order in 169 of 186 pairs, with a mean error of 47% of the mean difference. The measurements have errors too, and those of different laboratories sometimes differ severalfold. Only 9 of them aren't on metals (Ge(001), Si(001), TiO2(110), graphene), and there the median error is 31% (0.09 eV), or 26% in PBEsol.", "Against 26 measured adsorption energies of metal atoms, nearly all on metals, r²SCAN+rVV10's median error is 26% (0.53 eV; always guessing the measured median gives 15%), and it binds too strongly in 21. That misses our mark of 10%.", "A harder search from other starts, begun on another potential, was made for 19 random cases of this sort (4 slower ones, on the less symmetric faces above all, had not ended, and may do worse). It changed 1 of 18 barriers by over 0.03 eV (+0.12 eV), and 3 more had a value in only one of the searches. Rearranged structures are only met by chance, and it met one over 0.1 eV below the usual search's lowest in 4 of those cases. In one its lowest site was 0.1 eV (3%) lower.", "Thicker or wider slabs of this sort weren't tried with an adatom."], "meanings": "An adsorption energy is from the clean slab and the free atom, and is negative where the atom binds. A barrier for hopping is the highest saddle on the lowest route that was found from the adatom's lowest site to a copy of it, less that site's energy. A structure counts as rearranged, and not as a site, if an atom of the slab has left its place, or if the adatom lies over 2 Å below where it would touch the slab from above (by covalent radii).", "doubts": ["Some of these results are doubtful; see the notes after them."], "energies_eV": {"barrier for hopping, in the easiest direction": {"r²SCAN+rVV10": 0.197, "rev-vdW-DF2": 0.184, "PBEsol": 0.277, "HSE06": 0.149}, "barrier for hopping, in any other direction": {"r²SCAN+rVV10": 1.097, "rev-vdW-DF2": 0.995, "PBEsol": 1.237, "HSE06": 0.781}, "adsorption energy": {"r²SCAN+rVV10": -3.697, "rev-vdW-DF2": -3.366, "PBEsol": -3.917, "HSE06+D3(BJ)": -3.202}, "adsorption energy in the rearranged structure": {"r²SCAN+rVV10": -3.977}}, "agreement_between_methods": ["The barrier for hopping spans 0.128 eV among these 4 methods, or 63% of their mean size.", "The adsorption energy spans 0.715 eV among these 4 methods, or 20% of their mean size.", "They agree on the sign of each energy that more than one of them gives."], "routes_in_r²SCAN+rVV10": {"barrier for hopping, in the easiest direction": "The route runs along the [1-10] chains. On the corrected potential the route has 1 move, of 4.3 Å, and advances by (-4.3, 0.0) Å.", "barrier for hopping, in any other direction": "The route runs across the [1-10] chains. On the corrected potential the route has 2 moves, of 2.1 and 5.5 Å, and advances by (0.0, -6.1) Å."}, "sites_and_saddles_in_r²SCAN+rVV10": {"lowest site": {"nearest_neighbours_A": "1 As at 2.48, 1 As at 2.63, 1 As at 2.64, 2 In at 2.66, 1 In at 2.74", "height_over_the_clean_slab's_outermost_atom_A": -0.78, "most_displaced_atom_of_the_slab": "In, by 0.30 Å", "adatom's_Bader_charge_e": -0.33, "adatom's_Hirshfeld_moment_muB": 0.0, "highest_filled_and_lowest_empty_level_at_the_sampled_k_points_from_the_vacuum_eV": {"r²SCAN+rVV10": [-5.24, -3.84], "HSE06+D3(BJ)": [-5.4, -3.66]}, "atoms_around_the_adatom_A": "Pd 0.00 0.00 0.00; As 0.00 1.76 -1.74; As 2.08 -1.30 0.95; As -2.09 -1.30 0.95; In 2.16 0.09 -1.54; In -2.16 0.09 -1.54; In 0.00 -2.73 0.19; In 0.00 3.64 0.06"}, "saddle of the hop in the easiest direction": {"energy_over_the_lowest_site_eV": 0.197, "nearest_neighbours_A": "1 As at 2.52, 1 As at 2.57, 1 In at 2.66, 1 In at 2.67", "height_over_the_clean_slab's_outermost_atom_A": -0.38, "most_displaced_atom_of_the_slab": "In, by 0.24 Å", "adatom's_Bader_charge_e": -0.24, "adatom's_Hirshfeld_moment_muB": 0.0, "highest_filled_and_lowest_empty_level_at_the_sampled_k_points_from_the_vacuum_eV": {"r²SCAN+rVV10": [-5.13, -3.78], "HSE06+D3(BJ)": [-5.32, -3.57]}, "adatom's_rough_share_of_the_motion_along_the_path": 0.8, "atoms_around_the_adatom_A": "Pd 0.00 0.00 0.00; As -1.41 0.22 -2.07; As 0.71 -2.44 0.37; In 0.81 -1.33 -2.15; In -1.51 2.19 -0.21; In 2.76 2.12 -0.32; As 0.68 3.52 0.43; As 2.92 0.24 -2.12; In -1.43 -3.77 -0.32"}, "saddle of the hop in another direction": {"energy_over_the_lowest_site_eV": 1.097, "nearest_neighbours_A": "1 As at 2.33, 1 In at 2.55", "height_over_the_clean_slab's_outermost_atom_A": 1.62, "most_displaced_atom_of_the_slab": "As, by 0.27 Å", "adatom's_Bader_charge_e": -0.17, "adatom's_Hirshfeld_moment_muB": 0.0, "highest_filled_and_lowest_empty_level_at_the_sampled_k_points_from_the_vacuum_eV": {"r²SCAN+rVV10": [-5.04, -3.56], "HSE06+D3(BJ)": [-5.26, -3.39]}, "adatom's_rough_share_of_the_motion_along_the_path": 0.87, "atoms_around_the_adatom_A": "Pd 0.00 0.00 0.00; As 1.47 0.83 -1.60; In -0.84 -0.71 -2.30; As -2.99 0.64 -1.63; In 3.50 -0.65 -2.30; In 1.21 1.95 -4.00"}, "rearranged structure": {"energy_over_the_lowest_site_eV": -0.281, "place": "beneath the surface", "nearest_neighbours_A": "1 As at 2.53, 1 In at 2.61, 1 As at 2.65, 2 In at 2.76", "height_over_the_clean_slab's_outermost_atom_A": -2.27, "most_displaced_atom_of_the_slab": "In, by 0.21 Å", "adatom's_Bader_charge_e": -0.39, "adatom's_Hirshfeld_moment_muB": 0.0, "highest_filled_and_lowest_empty_level_at_the_sampled_k_points_from_the_vacuum_eV": {"r²SCAN+rVV10": [-5.2, -3.73]}, "atoms_around_the_adatom_A": "Pd 0.00 0.00 0.00; As 0.00 1.05 -2.31; In 0.00 2.61 0.09; As 0.00 1.07 2.42; In -2.21 -0.15 1.63; In 2.22 -0.15 1.64; As 2.17 -2.11 -0.12; As -2.17 -2.11 -0.12; In 2.13 -0.55 -2.28; In -2.14 -0.55 -2.28; In 0.00 -3.63 -0.02"}}, "clean_surface": {"band_edges_on_a_Γ_centred_2x2_mesh_from_the_vacuum_eV": {"r²SCAN+rVV10": [-5.1, -4.14], "HSE06+D3(BJ)": [-5.23, -3.97]}, "the_same_at_the_k_points_of_the_adatom's_runs,_which_can_miss_the_edges": {"r²SCAN+rVV10": [-5.4, -3.71], "HSE06+D3(BJ)": [-5.54, -3.54]}}, "free_atom": {"moment_muB": {"r²SCAN+rVV10": 0.0, "rev-vdW-DF2": 0.0, "PBEsol": 0.0, "HSE06+D3(BJ)": 0.0}}, "notes_on_the_results": {"doubts": ["The search met a structure in which the atom has gone beneath the surface, or displaced or reacted with its atoms, and which is 0.28 eV lower in r²SCAN+rVV10. So any barriers are those of a metastable adatom, and the barrier to that structure, which wasn't calculated, may be lower.", "In r²SCAN+rVV10 a path between sites that is lower than the hop leads down into a rearranged structure, on the corrected potential. It wasn't counted as a hop, so the atom may well sink or react before it hops, and no rates are given.", "At the lowest site the atom lies within the top layers, with six or more of their atoms around it, so it is no ordinary adatom."]}, "run_times": ["r²SCAN+rVV10 relaxation of a clean slab (60 atoms): 108 s on 16 vCPUs (AMD EPYC).", "search for sites and paths on the learned potential PET-MAD-S v1.6.0 (61 atoms): 389 s on 8 vCPUs (AMD EPYC).", "r²SCAN+rVV10 single points that steer the search in the DFT code, 9 runs (61 atoms): 12 to 25 s each on one H100.", "search for sites and paths on the learned potential PET-MAD-S v1.6.0, corrected to the DFT points so far, 5 runs (61 atoms): 159 to 1,020 s each on 8 vCPUs (AMD EPYC, Intel Xeon).", "r²SCAN+rVV10 points that settle a minimum, and its search for lower states, in the DFT code, 2 runs (61 atoms): 39 to 43 s each on one H100.", "r²SCAN+rVV10 points that settle a saddle, and its search for lower states, in the DFT code, 2 runs (61 atoms): 47 to 58 s each on one H100.", "r²SCAN+rVV10 single point of a clean slab, with the search for lower states, in the DFT code (60 atoms): 151 s on 16 vCPUs (AMD EPYC).", "r²SCAN+rVV10 states of a free atom in the DFT code (1 atoms): 108 s on 8 vCPUs (AMD EPYC).", "r²SCAN+rVV10 single point of a clean slab, for its band edges, in the DFT code (60 atoms): 16 s on one H200.", "r²SCAN+rVV10 single points for the adatom's vibrations in the DFT code, 3 runs (61 atoms): 18 to 20 s each on one H100.", "rev-vdW-DF2 relaxation of a clean slab, 2 runs (60 atoms): 60 to 90 s each on 16 vCPUs (AMD EPYC).", "rev-vdW-DF2 single point of a clean slab, with the search for lower states, in the DFT code (60 atoms): 99 s on 16 vCPUs (AMD EPYC).", "rev-vdW-DF2 states of a free atom in the DFT code (1 atoms): 28 s on 8 vCPUs (AMD EPYC).", "rev-vdW-DF2 points that settle a minimum, and its search for lower states, in the DFT code (61 atoms): 39 s on one H100.", "rev-vdW-DF2 points that settle a saddle, and its search for lower states, in the DFT code, 2 runs (61 atoms): 30 to 38 s each on one H100.", "PBEsol relaxation of a clean slab, 2 runs (60 atoms): 11 to 75 s each on 16 vCPUs (AMD EPYC).", "PBEsol single point of a clean slab, with the search for lower states, in the DFT code (60 atoms): 97 s on 16 vCPUs (AMD EPYC).", "PBEsol states of a free atom in the DFT code (1 atoms): 14 s on 8 vCPUs (AMD EPYC).", "PBEsol points that settle a minimum, and its search for lower states, in the DFT code (61 atoms): 39 s on one H100.", "PBEsol points that settle a saddle, and its search for lower states, in the DFT code, 2 runs (61 atoms): 41 to 61 s each on one H100.", "HSE06+D3(BJ) single point of a clean slab, with the search for lower states, in the DFT code (60 atoms): 39 s on one H200.", "HSE06+D3(BJ) states of a free atom in the DFT code (1 atoms): 29 s on 8 vCPUs (AMD EPYC).", "HSE06+D3(BJ) single point of a clean slab, for its band edges, in the DFT code (60 atoms): 11 s on one H200.", "HSE06+D3(BJ) single points, with the search for lower states, in the DFT code (61 atoms): 80 s on one H100."]}